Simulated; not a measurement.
{"formula": "LiSrNiF6", "space_group": "P-31c", "property": "magnetic ordering temperature, exchange couplings and magnons", "method": {"name": "r²SCAN+U (U = 2.4 eV on Ni) fit to collinear orders' energies, with a classical Monte Carlo", "program": "The DFT code and UppASD 6.0.2", "known_error": "On oxides and fluorides with a U it was mostly too low, and came within a quarter of the measured ordering temperature for 7 of 9 in our first test but only 1 of 11 in a second, where it gave 0.1 to 2 times the measured one, and it was far too high for a ferromagnetic iodide."}, "notes": ["These values belong to the calculated collinear order, which may well not be the real one, and another order would have others.", "The couplings are from the energies of collinear orders, with the relaxed crystal held. 10 runs were made, in cells of up to 36 atoms. The k-meshes have 24 to 48 points.", "The magnons are from linear spin-wave theory without anisotropy.", "The Curie–Weiss temperature is much rougher than an ordering temperature, and can have the wrong sign where couplings compete.", "A coupling's neighbours are the number of such pairs that an atom of its first site has, on average.", "With the same couplings, quantum spins S would have mean-field and Curie–Weiss temperatures (S + 1)/S times as large as these classical ones.", "With a U the couplings and magnons may still be too strong. Classical spins order too low, which can hide that in the temperature.", "The remaining notes are on the crystal's structure and ground state.", "In our tests on five chlorides and bromides, the gap in r²SCAN with a U was up to 1.5 eV too narrow. We have tested no fluoride, whose gap may be several eV too narrow.", "r²SCAN+U can choose the wrong magnetic order, or give one to a crystal that really has none."], "caution": "The crystal's structure or ground state is in some doubt; see the notes after the results.", "structure": {"cell": {"a": 5.15, "c": 10.383}, "sites": [["Li", "2c", "1/3", "2/3", 0.25], ["Sr", "2b", 0, 0, 0], ["Ni", "2d", "2/3", "1/3", 0.25], ["F", "12i", 0.0171, 0.3755, 0.6466]], "relaxed_in": "r²SCAN+U (U = 2.4 eV on Ni)", "starting_structure": "a calculated one from the Materials Project"}, "values": {"neel_temperature_K": 1.3, "mean_field_temperature_K": 1.5, "curie_weiss_temperature_K": -0.5, "model_keeps_the_order": true, "magnon_bandwidth_meV": 0.29, "fastest_magnon_speed_km_per_s": 0.13, "mean_spins_with_what_they_induce_μB": {"Ni": 3.0}, "chief_couplings": [{"pair": "Ni–Ni", "distance_Å": 5.15, "neighbours": 6, "spins": "parallel", "J_meV": 0.02}, {"pair": "Ni–Ni", "distance_Å": 5.98, "neighbours": 6, "spins": "opposed", "J_meV": -0.01}, {"pair": "Ni–Ni", "distance_Å": 7.89, "neighbours": 6, "spins": "opposed", "J_meV": -0.04}]}, "ground_state": {"method": "r²SCAN+U", "program": "dft", "energy_above_hull_meV_per_atom": 27, "magnetic_order": "antiferromagnetic", "kind_of_order_is_decided_in_this_method": false}, "notes_on_the_results": {"notes": ["They are fitted to E = −Σ J e·e over pairs of unit vectors, so a positive J favours parallel spins. There are 3 couplings, out to 7.9 Å, which take in those of longer bonds. The fit misses the energies by 0.00 meV per spin, where those energies span 0.31 meV per spin.", "All of one atom's couplings add up to: Ni +0.38 meV. In such a sum each counts as positive where it favours this order. In the model, parallel spins lie 0.25 meV per spin above this order, with the structure held.", "In the model this order is stable against every small turn, so no spiral, canting or other order lies lower.", "The remaining notes are on the crystal's structure and ground state.", "Another structure of this formula, one from the Materials Project in space group Cc, which starts out like the crystal and relaxes to a lower minimum that is 2% smaller in volume, lies 12 meV per atom below the crystal.", "The magnetic order is undecided, since the lowest states are too close to rank with confidence.", "The gap depends on the order: in r²SCAN+U and on the same k-points, another state, with a net moment of 3.0 μB per formula unit, has a gap that is 0.07 eV narrower."]}, "run_times": {"this_property": ["r²SCAN+U single point, 2 runs (18 atoms, 48 k-points, spin-polarised): 13 to 18 s each on 4 vCPUs (AMD EPYC).", "r²SCAN+U single point, 8 runs (36 atoms, spin-polarised): from 11 s to 21 s (both of those: 24 k-points) on 16 vCPUs, summing to 2.0 min.", "UppASD, classical Heisenberg Monte Carlo temperature scan with the model's ground state and spin waves (2 spins and 18 couplings per cell, supercells of some thousands of spins): 25 s on 16 vCPUs (AMD EPYC).", "Together these used 41 vCPU-minutes."]}}